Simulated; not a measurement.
{"formula": "Rh2VO6", "space_group": "P321", "property": "electric field gradients and quadrupole couplings", "method": {"name": "r²SCAN", "program": "dft", "known_error": "In our tests on 74 crystals, none a known magnet or with a U, 83 quadrupole couplings lay typically 10% from the measured ones, but small ones can be far off, and in four salts with nearly degenerate d orbitals Fe's Mössbauer splittings were mostly 1.6 to 3 times too large."}, "notes": ["The gradients are for atoms at rest. Vzz is the tensor's principal value of largest size. A coupling is the size of eQVzz/h, for the isotope's tabulated quadrupole moment Q (Stone, IAEA, INDC(NDS)-0833, 2021). A site's number counts its element's sites in the structure's order.", "The gradients are those of the magnetic state, whose order, uneven filling of the orbitals or slight distortion can give a site a gradient or an asymmetry that the structure's symmetry forbids. Where it makes a site's atoms differ, the largest is given. An NQR line leaves out the hyperfine field of that order, which would split it.", "The remaining notes are on the crystal's structure and ground state.", "Without a U, r²SCAN can turn an insulating oxide or halide with moments into a metal.", "r²SCAN can give a metal moments that are too large, or that the real one lacks, and can choose the wrong order."], "caution": "Some of these results are doubtful; see the notes after them.", "structure": {"cell": {"a": 8.446, "c": 4.373}, "sites": [["Rh", "3e", 0.3469, 0, 0], ["Rh", "3f", 0.678, 0, 0.5], ["V", "1a", 0, 0, 0], ["V", "2d", "1/3", "2/3", 0.5031], ["O", "6g", 0.1009, 0.2134, 0.2348], ["O", "6g", 0.1212, 0.5731, 0.2505], ["O", "6g", 0.2183, 0.4553, 0.7309]], "relaxed_in": "r²SCAN", "starting_structure": "a calculated one from the Alexandria database"}, "values": {"sites": {"Rh1": {"Vzz_1e21_V_per_m2": 2.53, "asymmetry": 0.06}, "Rh2": {"Vzz_1e21_V_per_m2": -1.32, "asymmetry": 0.43}, "V1": {"Vzz_1e21_V_per_m2": 1.03, "asymmetry": 0.0, "Vzz_axis": "along c", "isotope": "51V", "quadrupole_coupling_size_MHz": 1.29, "highest_NQR_line_MHz": 0.277}, "V2": {"Vzz_1e21_V_per_m2": -0.54, "asymmetry": 0.0, "Vzz_axis": "along c", "isotope": "51V", "quadrupole_coupling_size_MHz": 0.683, "highest_NQR_line_MHz": 0.146}, "O1": {"Vzz_1e21_V_per_m2": 7.18, "asymmetry": 0.73, "isotope": "17O", "quadrupole_coupling_size_MHz": 4.45, "highest_NQR_line_MHz": 1.23}, "O2": {"Vzz_1e21_V_per_m2": 7.84, "asymmetry": 0.84, "isotope": "17O", "quadrupole_coupling_size_MHz": 4.86, "highest_NQR_line_MHz": 1.32}, "O3": {"Vzz_1e21_V_per_m2": 7.44, "asymmetry": 0.79, "isotope": "17O", "quadrupole_coupling_size_MHz": 4.6, "highest_NQR_line_MHz": 1.26}}}, "ground_state": {"method": "r²SCAN", "program": "dft", "energy_above_hull_meV_per_atom": 44, "magnetic_order": "ferrimagnetic"}, "notes_on_the_results": {"notes": ["By Löwdin's projections, V1's d orbitals hold 3.18 electrons, and dxy + dx²−y² − (dxz + dyz)/2 − dz² is −0.02, with z along the axis of Vzz; V2's d orbitals hold 3.20 electrons, and dxy + dx²−y² − (dxz + dyz)/2 − dz² is −0.04, with z along the axis of Vzz. These counts move charge from anions to cations, so they compare only between sites with like neighbours, and to about 0.03 electron. A positive imbalance makes Vzz more positive, but uneven p orbitals, which aren't counted, often outweigh it.", "At Rh1, Rh2, O1, O2 and O3, a coarser mesh of k-points may change the gradient by up to a quarter, or by 0.04 × 10²¹ V/m² where it is small.", "Where the asymmetry is near 1, Vzz's sign and axis say little.", "The remaining notes are on the crystal's structure and ground state.", "The ground state's Fermi level lies about 0.3 eV below a gap of about 0.5 eV, with 3 holes between them for every 27 atoms."]}, "run_times": {"this_property": ["r²SCAN single point with electric field gradients, 2 runs (27 atoms, spin-polarised): 62 s (250 k-points) and 72 s (360 k-points) on 16 vCPUs (AMD EPYC).", "r²SCAN single point (27 atoms, 360 k-points, spin-polarised): 1.8 min on 16 vCPUs (Intel Xeon).", "Together these used 65 vCPU-minutes."]}}